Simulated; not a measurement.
{"formula": "InAs3O9", "space_group": "Cc", "property": "Pockels effect", "method": {"name": "r²SCAN perturbation theory for χ⁽²⁾, the Raman tensors, the Born charges and the vibrations at Γ, in a clamped cell at 0 K and at low optical frequency", "program": "The DFT code, with our own scripts for combining those by Veithen, Gonze and Ghosez's formula", "known_error": "In our tests on ten bulk crystals with gaps over 1.5 eV in r²SCAN, a main entry was typically 16% from the measured one and 0.6 to 1.3 times it, but three or four times off against films of AlN and GaN, and other entries were rougher."}, "notes": ["r is in Voigt's notation, with x along a, y along b and z normal to both. Symmetry gives the entries that aren't listed, and all change sign in the inverted crystal.", "Each largest value is over all polarisations of the light and directions of the field. The field's sense, which isn't given, is the one that makes r positive, and its parts' signs follow that.", "A field E changes the refractive index n by −n³rE/2.", "The electrons' and the ions' parts are given for the six largest entries only.", "The remaining notes are on the crystal's structure and ground state.", "The gap in r²SCAN is typically 20 to 30% too narrow, by our tests."], "structure": {"cell": {"a": 14.085, "b": 6.863, "c": 10.037, "beta": 128.02}, "sites": [["In", "4a", 0, 0.2338, 0], ["As", "4a", 0.1374, 0.4209, 0.8239], ["As", "4a", 0.2591, 0.0596, 0.7786], ["As", "4a", 0.3616, 0.393, 0.6772], ["O", "4a", 0.0302, 0.3335, 0.8267], ["O", "4a", 0.0985, 0.4853, 0.1458], ["O", "4a", 0.1301, -0.0002, 0.0969], ["O", "4a", 0.2202, 0.4024, 0.4793], ["O", "4a", 0.2457, 0.2408, 0.8896], ["O", "4a", 0.3417, 0.1062, 0.423], ["O", "4a", 0.3522, 0.161, 0.7378], ["O", "4a", 0.3628, 0.4449, 0.2987], ["O", "4a", 0.4773, 0.3903, 0.6751]], "relaxed_in": "r²SCAN", "starting_structure": "a calculated one from the Alexandria database"}, "values": {"largest_r_pm_per_V": 1.48, "largest_n3r_pm_per_V": 7.83, "largest_n3r_over_the_permittivity_along_the_field_pm_per_V": 1.26, "of_the_largest_r": {"light_polarised": "along b", "field": "at θ = 9° from z and φ = 0° from x", "electrons_part_pm_per_V": 0.86, "ions_part_pm_per_V": 0.61, "clamped_permittivity_along_the_field": 6.22, "vibrations_that_give_most": [{"frequency_cm-1": 316, "part_pm_per_V": 0.58, "kinetic_energy": "73% on O and 27% on As"}]}, "r_pm_per_V": {"r23": -1.46, "r42": -1.18, "r33": 1.0, "r11": -0.81, "r13": 0.55, "r51": 0.47, "r53": 0.23, "r21": -0.22, "r62": 0.2, "r31": 0.19}, "electrons_parts_pm_per_V": {"r23": -0.89, "r42": -0.91, "r33": 0.77, "r11": -0.41, "r13": 0.33, "r51": 0.33}, "ions_parts_pm_per_V": {"r23": -0.58, "r42": -0.27, "r33": 0.24, "r11": -0.4, "r13": 0.22, "r51": 0.14}, "refractive_indices_for_light_polarised": {"at θ = 18° from z and φ = 0° from x": 1.719, "along b": 1.743, "at θ = 72° from z and φ = 180° from x": 1.748}}, "ground_state": {"method": "r²SCAN", "program": "dft", "energy_above_hull_meV_per_atom": 22, "magnetic_order": "none"}, "notes_on_the_results": {"notes": ["The electrons' response keeps r²SCAN's own gap, which is about 3.3 eV on its k-mesh, though a mesh can miss the band edges. The cell is clamped, as above its acoustic resonances, so the part that a piezoelectric strain adds is left out.", "The product n³r is largest for about the same light and field as r.", "The ratio of n³r to the clamped permittivity along the field is largest for about the same light and field as r."]}, "run_times": {"this_property": ["r²SCAN DFPT Raman tensors and χ⁽²⁾ with their ground state (26 atoms, 18 k-points, 48-point k-mesh for the density and further k-points of its own for the field's response): 4.7 min on 16 vCPUs (Intel Xeon).", "r²SCAN DFPT Γ-point phonons, permittivity and Born charges with their ground state (26 atoms, 30 k-points, further k-points of its own for the field's response): 3.2 min on 16 vCPUs (Intel Xeon).", "Together these used 2.1 vCPU-hours."]}}